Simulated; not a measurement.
{"formula": "BaLu2O4", "space_group": "Pnma", "property": "vacancy", "of": {"defect": "Ba vacancy", "charge": 0}, "method": {"name": "r²SCAN supercell, relaxed in a fixed cell", "program": "dft", "known_error": "In 25 pure metals the vacancy's energy was 0.3 eV from the measured one on average and up to 1.1 eV off, and five vacancies other than O's in compounds with a gap were 0.2 to 1.1 eV too low; no alloy or metallic compound was checked, and of magnetic compounds only two oxides, whose O vacancies were 0.3 and 0.9 eV too high."}, "notes": ["It is in a supercell of 84 atoms that repeats every 10.1 Å.", "In the compound the chemical potential of Ba is at most its element's, and wherever it is lower, the vacancy costs less by as much.", "Only the neutral defect was calculated, though in a crystal with a gap a charged one may cost less.", "The remaining notes are on the crystal's structure and ground state.", "The gap in r²SCAN is typically 20 to 30% too narrow, by our tests."], "caution": "Some of these results are doubtful; see the notes after them.", "structure": {"cell": {"a": 10.299, "b": 3.379, "c": 11.93}, "sites": [["Ba", "4c", 0.2463, 0.25, 0.1499], ["Lu", "4c", 0.0724, 0.25, 0.3897], ["Lu", "4c", 0.0782, 0.25, 0.8921], ["O", "4c", 0.07, 0.25, 0.5738], ["O", "4c", 0.2908, 0.25, 0.8461], ["O", "4c", 0.3866, 0.25, 0.5179], ["O", "4c", 0.4804, 0.25, 0.2825]], "relaxed_in": "r²SCAN", "starting_structure": "a calculated one from the Materials Project"}, "values": {"formation_energy_with_its_atom_put_in_its_element_eV": 7.31, "the_same_with_no_atom_moved_eV": 8.85, "element_as": "bcc Ba (space group Im-3m)", "change_of_net_moment_muB": 0.0}, "ground_state": {"method": "r²SCAN", "program": "dft", "energy_above_hull_meV_per_atom": 0, "magnetic_order": "none"}, "notes_on_the_results": {"notes": ["Relaxing moves the nearest atoms: 8 O by 0.12 Å outwards on average.", "The crystal's gap in r²SCAN is 3.54 eV, and the vacancy leaves 2.0 holes in the valence band or near it. Electrons or holes crowd the band of so small a cell, and an estimate of that, 0.07 eV, has been taken off the energy.", "Many real oxides, nitrides and halides trap a hole on one or two anions beside a cation's vacancy, and a functional without exact exchange tends to spread it. So such a vacancy's empty levels may lie much deeper in the gap, and nothing here shows that it is a shallow acceptor.", "A learned potential (PET-OMat) gave DFT its first guess, and found no other low minimum by pushing the atoms around this vacancy. Four further starting structures for DFT had a new bond between two of the vacancy's anions. Those gave no clearly lower form. Also relaxed: the same site from a starting structure with bonded anions, 0.92 eV higher (its largest move is O's 1.70 Å and its shortest new contact is O–O at 1.50 Å); the same site from a starting structure with bonded anions, 1.00 eV higher (its largest move is O's 1.74 Å and its shortest new contact is O–O at 1.50 Å); the same site from a starting structure with bonded anions, 1.14 eV higher (its largest move is O's 1.57 Å and its shortest new contact is O–O at 1.51 Å); the same site from a starting structure with bonded anions, 1.83 eV higher.", "The remaining notes are on the crystal's structure and ground state.", "Learned potentials relaxed some other structures of this formula and put them higher, and DFT didn't calculate them, so one may still be lower."]}, "run_times": {"this_property": ["The learned potential PET-OMat, relaxations of a supercell with a vacancy (83 atoms, 1 defect position): 74 s on 16 vCPUs (AMD EPYC).", "r²SCAN relaxation in a fixed cell, 6 runs (4 k-points): from 31 s (83 atoms, 4 steps) to 2.8 min (83 atoms, 12 steps) on 16 vCPUs, summing to 7.6 min.", "r²SCAN single point, 13 runs: from 15 s (28 atoms, 81 k-points) to 94 s (83 atoms, 3×3×3 k-mesh) on 16 vCPUs, summing to 11 min.", "r²SCAN single point (28 atoms, 12 k-points): 20 s on 4 vCPUs (AMD EPYC).", "Together these used 5.3 vCPU-hours.", "Its runs, timed or not, include those on the perfect crystal, but not any shared ones behind its element's energy."]}}